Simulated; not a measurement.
{"formula": "RhSbO4", "space_group": "I4_1md", "property": "Seebeck coefficient against doping and temperature", "of": {"carriers": "holes"}, "method": {"name": "Boltzmann equation at a constant relaxation time, on HSE06's bands with spin–orbit coupling, as our own script fitted them to its levels and r²SCAN's", "program": "The DFT code and BoltzTraP2 26.3.1", "known_error": "In our tests on 16 doped crystals with gaps under 1 eV in r²SCAN, it missed 66 measured coefficients by 20 μV/K in the median, and nine in ten by under 70."}, "notes": ["BoltzTraP2 interpolated the bands from 138 k-points that symmetry leaves distinct, and misses further points near the edges by about 1 meV.", "Each mass is that of one parabolic band with as many holes and the same conductivity or Seebeck coefficient.", "The values without an axis are for grains of all orientations side by side.", "While one sign of carrier conducts, the coefficient depends on how the relaxation time changes with energy, and not on its length. The second set of values has scattering in proportion to the density of states, which in doped crystals missed measurements by more, nearly always falling short, and sometimes had the wrong sign.", "Doping only moves the Fermi level in the static crystal's bands, which is crude at 10²¹ per cm³. Phonon drag and polarons are left out, and whether the crystal can be so doped or so heated isn't calculated."], "caution": "Some of these results are doubtful; see the notes after them.", "values": {"net_doping_per_cm3": [1e+18, 1e+19, 1e+20, 1e+21], "seebeck_coefficient_microvolt_per_K": {"300 K": [744, 546, 349, 165], "600 K": [812, 614, 416, 218], "900 K": [846, 648, 449, 251]}, "seebeck_coefficient_with_scattering_by_density_of_states_microvolt_per_K": {"300 K": [659, 461, 267, 104], "600 K": [773, 574, 377, 190], "900 K": [836, 638, 440, 249]}, "seebeck_coefficient_by_axis_microvolt_per_K": {"a": {"300 K": [742, 544, 348, 165], "600 K": [812, 613, 415, 218], "900 K": [846, 647, 449, 251]}, "c": {"300 K": [747, 549, 352, 166], "600 K": [813, 615, 417, 219], "900 K": [846, 648, 450, 251]}}, "conductivity_over_relaxation_time_1e18_per_ohm_m_s": {"300 K": [0.007, 0.07, 0.69, 6.1], "600 K": [0.0047, 0.047, 0.46, 4.3], "900 K": [0.0036, 0.036, 0.36, 3.4]}, "conductivity_over_relaxation_time_by_axis_1e18_per_ohm_m_s": {"a": {"300 K": [0.0074, 0.074, 0.73, 6.4], "600 K": [0.0049, 0.049, 0.49, 4.5], "900 K": [0.0038, 0.038, 0.37, 3.6]}, "c": {"300 K": [0.0062, 0.062, 0.61, 5.5], "600 K": [0.0042, 0.042, 0.41, 3.9], "900 K": [0.0032, 0.032, 0.32, 3.0]}}, "fermi_level_below_the_valence_band_top_eV": {"300 K": [-0.16, -0.1, -0.04, 0.03], "600 K": [-0.38, -0.26, -0.14, -0.02], "900 K": [-0.62, -0.44, -0.27, -0.08]}, "conductivity_mass_in_electron_masses": {"300 K": [4.0, 4.0, 4.1, 4.6], "600 K": [6.0, 6.1, 6.1, 6.6], "900 K": [7.9, 7.9, 7.9, 8.3]}, "seebeck_mass_in_electron_masses": {"300 K": [7.0, 7.0, 7.0, 7.0], "600 K": [5.9, 5.9, 5.9, 5.6], "900 K": [5.1, 5.1, 5.1, 4.9]}, "highest_power_factor_over_relaxation_time_1e10_W_per_m_K2_s": {"300 K": 17, "600 K": 20, "900 K": 21}, "doping_at_that_power_factor_per_cm3": {"300 K": 9e+20, "600 K": 1e+21, "900 K": 1e+21}, "seebeck_coefficient_at_that_power_factor_microvolt_per_K": {"300 K": 171, "600 K": 218, "900 K": 251}, "gap_of_these_bands_eV": 1.98}, "structure": {"cell": {"a": 6.553, "c": 6.245}, "sites": [["Rh", "4a", 0, 0, 0], ["Sb", "4a", 0, 0, 0.4926], ["O", "8b", 0, 0.192, 0.7406], ["O", "8b", 0, 0.1924, 0.2511]], "relaxed_in": "r²SCAN", "starting_structure": "a calculated one from the Materials Project"}, "ground_state": {"method": "r²SCAN", "program": "dft", "energy_above_hull_meV_per_atom": 0, "magnetic_order": "none"}, "notes_on_the_results": {"notes": ["The bands are r²SCAN's, corrected by a fit to HSE06's own levels at 38 k-points. Near the edges the fit misses a point that is left out of it by about 4 meV, on average.", "The bands have a gap of 1.98 eV, against a gap of 0.74 eV in r²SCAN with spin–orbit coupling.", "Within 0.3 eV of their top, the valence bands have maxima at a point near k = (0.01, 0, 0.61) (2 valleys), at a point near k = (0.57, 0, 0) (4 valleys, in one spin–orbit branch, 0.02 eV lower) and at the zone-boundary point k = (1, 0, 0) (one valley, in one spin–orbit branch, 0.20 eV lower). Here k is in the reciprocal axes of the conventional cell. Valleys with a barrier of under 15 meV between them count as one. Where the coupling parts the spins, a valley that is named for a point may lie beside it.", "The highest power factor is sought among the dopings of 10¹⁷ to 10²¹ per cm³ that give the coefficient the carriers' own sign, and leave the Fermi level within 0.5 eV of the gap. At 600 and 900 K it is still rising at one of those limits.", "The remaining notes are on the crystal's structure and ground state.", "An estimate puts this formula's other structure higher. It rests on a stored DFT result in the DFT code's r²SCAN+D4, shifted by a fit to the scale of the DFT code's r²SCAN. Only the shift depends on a structure that a learned potential relaxed.", "In our tests on compounds of Rh, Ir, Pd, Pt or Au with oxygen or a halogen, so narrow a gap in r²SCAN was typically 45 to 65% narrower than HSE06's, which may itself be too wide."]}, "run_times": {"this_property": ["r²SCAN+SOC single point with band energies, 5 runs (12 atoms, 192 k-points): from 13 s (bands at 19 k-points) to 29 s (bands at 98 k-points) on 16 vCPUs (AMD EPYC), summing to 90 s.", "Gaussian-process model of a hybrid's correction to the bands, 3 runs: 1 to 2 s each on 4 vCPUs, summing to 4 s.", "HSE06+SOC single point with band energies, 2 runs (12 atoms, 3×3×3 k-mesh, light settings): 73 s (bands at 14 k-points) and 82 s (bands at 18 k-points) on 16 vCPUs (AMD EPYC).", "BoltzTraP2, band interpolation and Boltzmann transport (12 atoms, 12 bands, 138 irreducible k-points): 7 s on 4 vCPUs (Intel Xeon).", "BoltzTraP2, band interpolation and search for valleys (12 atoms, 12 bands, 138 irreducible k-points): 2 s on 4 vCPUs (Intel Xeon).", "Together these used 66 vCPU-minutes."]}}